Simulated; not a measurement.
{"formula": "Nd2ONCl", "space_group": "P3m1", "property": "band gap", "method": {"name": "HSE06, without phonons or spin–orbit coupling", "program": "our DFT code", "known_error": "In our tests on six semiconductors with 4f electrons in the core, HSE06's gap was narrower than the measured one, mostly an edge of absorption, by 0.35 eV on average and by up to 0.6."}, "notes": ["HSE06's band edges were sought on its k-mesh, at points where the ground state's bands lie at or near their edges, and where its own levels pointed to a narrower gap. So a place that symmetry doesn't fix is usually taken from those bands, and is only rough.", "Real 4f levels can lie within the gap, and absorb light below it.", "Coordinates of k are in the reciprocal axes of the conventional cell.", "The remaining notes are on the crystal's structure and ground state.", "Nd is calculated as trivalent, with its 4f electrons held in the core, so their moment and levels are left out. Its PAW file is pslibrary's, regenerated with an added f projector that was set by agreement with VASP."], "structure": {"cell": {"a": 4.006, "c": 7.144}, "sites": [["Nd", "1a", 0, 0, 0], ["Nd", "1b", "1/3", "2/3", 0.3901], ["O", "1a", 0, 0, 0.3428], ["N", "1b", "1/3", "2/3", 0.0707], ["Cl", "1c", "2/3", "1/3", 0.6857]], "relaxed_in": "r²SCAN", "starting_structure": "a calculated one from the Alexandria database"}, "values": {"band_gap_eV": 3.49, "gap_type": "indirect", "valence_top_at": "near k = (0.27, 0.27, 0.5)", "conduction_bottom_at": "K", "least_direct_gap_eV": 3.56, "least_direct_gap_at": "K"}, "ground_state": {"method": "r²SCAN", "program": "our DFT code", "energy_above_hull_meV_per_atom": 0, "band_gap_eV": 2.78, "magnetic_order_without_4f_moments": "none"}, "run_times": {"this_property": ["Our DFT code, HSE06 single point with band energies (5 atoms, 144 k-points, bands at 1 k-point): 29 s on 16 vCPUs (Intel Xeon)."]}}